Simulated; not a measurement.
{"formula": "MnO2", "space_group": "Pnma", "property": "magnetic ordering temperature, exchange couplings and magnons", "method": {"name": "r²SCAN linear response, with a classical Monte Carlo", "program": "The DFT code and UppASD 6.0.2"}, "notes": ["The spins are turned slightly, with all the electrons free to relax, and the energy is mapped on E = −Σ J e·e over pairs of unit vectors, so a positive J favours parallel spins.", "The magnons are from linear spin-wave theory without anisotropy.", "The response leaves out the U with which the crystal was relaxed.", "The Curie–Weiss temperature is much rougher than an ordering temperature, and can have the wrong sign where couplings compete.", "A coupling's neighbours are the number of such pairs that an atom of its first site has, on average.", "With the same couplings, quantum spins S would have mean-field and Curie–Weiss temperatures (S + 1)/S times as large as these classical ones.", "The remaining notes are on the crystal's structure and ground state.", "In our tests on oxides, the gap in r²SCAN with a U missed measured ones by 0.5 eV on average, and was about as often too wide as too narrow.", "r²SCAN+U can choose the wrong magnetic order, or give one to a crystal that really has none."], "structure": {"cell": {"a": 9.24, "b": 2.863, "c": 4.52}, "sites": [["Mn", "4c", 0.1347, 0.25, 0.0285], ["O", "4c", 0.28, 0.25, 0.3211], ["O", "4c", 0.4655, 0.25, 0.7145]], "relaxed_in": "r²SCAN+U (U = 1.7 eV on Mn)", "starting_structure": "a measured one from the Crystallography Open Database"}, "values": {"neel_temperature_K": 77, "mean_field_temperature_K": 186, "curie_weiss_temperature_K": -176, "model_keeps_the_order": true, "magnon_bandwidth_meV": 37, "fastest_magnon_speed_km_per_s": 8.7, "slowest_magnon_speed_km_per_s": 1.7, "mean_spins_with_what_they_induce_μB": {"Mn": 2.91}, "chief_couplings": [{"pair": "Mn–Mn", "distance_Å": 2.86, "neighbours": 2, "spins": "parallel", "J_meV": 1.6}, {"pair": "Mn–Mn", "distance_Å": 2.88, "neighbours": 2, "spins": "parallel", "J_meV": -0.12}, {"pair": "Mn–Mn", "distance_Å": 3.42, "neighbours": 4, "spins": "opposed", "J_meV": -12.0}, {"pair": "Mn–Mn", "distance_Å": 4.97, "neighbours": 2, "spins": "parallel", "J_meV": 0.7}, {"pair": "Mn–Mn", "distance_Å": 5.73, "neighbours": 2, "spins": "parallel", "J_meV": -1.1}]}, "measured": ["Measured on MnO2 (phase not stated): Curie-Weiss temperature -480 K.", "Measured on MnO2 (pyrolusite (β), P42/mnm): Néel temperature 92 K (magnetic susceptibility).", "Measured on MnO2 (pyrolusite, P42/mnm): Néel temperature 90 K."], "ground_state": {"method": "r²SCAN+U", "program": "dft", "energy_above_hull_meV_per_atom": 0, "magnetic_order": "antiferromagnetic"}, "notes_on_the_results": {"notes": ["In this calculation it is an insulator.", "All of one atom's couplings add up to: Mn +48.0 meV. In such a sum each counts as positive where it favours this order. The model fades them out between 7 and 14 Å, and each sum is of the faded ones, though the chief couplings are given whole. In the model, parallel spins lie 47 meV per spin above this order, with the structure held.", "In the model this order is stable against every small turn, so no spiral, canting or other order lies lower.", "The response is on a k-mesh of 216 points, with a smearing of 0.05 eV.", "For Cr, Mn, Fe and Ni, r²SCAN's couplings are usually too strong (judging by Alaei et al., arXiv:2504.15764). Classical spins order too low, which partly hides that in the temperature."]}, "run_times": {"this_property": ["r²SCAN single point (12 atoms, 150 k-points, spin-polarised, light settings): 9 s on 4 vCPUs (AMD EPYC).", "r²SCAN single point with exchange couplings (12 atoms, 216 k-points, spin-polarised): 4.4 min on 16 vCPUs (Intel Xeon).", "UppASD, classical Heisenberg Monte Carlo temperature scan with the model's ground state and spin waves (4 spins and 772 couplings per cell, supercells of some thousands of spins): 4.8 min on 2 vCPUs (Intel Xeon).", "Together these used 80 vCPU-minutes."]}}